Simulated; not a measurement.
{"formula": "CrTiO3(OH)", "space_group": "Pmc2_1", "property": "band gap", "method": {"name": "HSE06, without phonons or spin–orbit coupling", "program": "dft", "known_error": "In our tests on 44 magnetic insulators of 3d metals, HSE06 missed the measured gap, mostly an edge of absorption, by 0.7 eV on average, and was usually too wide."}, "notes": ["Whether the gap is direct is judged in the zone of the magnetic cell, which is twice as large as the crystal's primitive cell and folds its bands.", "Excitations within a partly filled d shell can absorb light far below this gap.", "The remaining notes are on the crystal's structure and ground state.", "r²SCAN+U can choose the wrong magnetic order, or give one to a crystal that really has none."], "values": {"band_gap_eV": 3.52, "gap_type": "direct", "least_direct_gap_eV": 3.52, "sizes_of_the_largest_moments_within_atomic_spheres_μB": {"Cr": 2.42}}, "structure": {"cell": {"a": 2.948, "b": 4.72, "c": 9.737}, "sites": [["Cr", "2a", 0, 0.2077, 0], ["Ti", "2b", 0.5, 0.302, 0.2829], ["O", "2a", 0, 0.084, 0.3582], ["O", "2a", 0, 0.4509, 0.168], ["O", "2b", 0.5, 0.0152, 0.1031], ["O", "2b", 0.5, 0.4163, 0.9139], ["H", "2b", 0.5, 0.1895, 0.6124]], "relaxed_in": "r²SCAN+U (U = 1 eV on Cr and 1.4 eV on Ti)", "starting_structure": "a calculated one, made by putting other elements into a structure from the Materials Project or the Crystallography Open Database and relaxing it with the learned potential PET-OMat"}, "ground_state": {"method": "r²SCAN+U", "program": "dft", "energy_above_hull_meV_per_atom": 15, "band_gap_eV": 2.28, "magnetic_order": "antiferromagnetic"}, "run_times": {"this_property": ["HSE06 single point with band energies (28 atoms, 32 k-points, bands at 1 k-point, spin-polarised): 51 s on 16 vCPUs (AMD EPYC)."]}}